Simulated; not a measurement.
{"formula": "RbHgV2Br8", "space_group": "C2/m", "property": "band gap", "method": {"name": "HSE06, without phonons or spin–orbit coupling, but for the values that name the coupling", "program": "dft", "known_error": "In our tests on 44 magnetic insulators of 3d metals, HSE06 missed the measured gap, mostly an edge of absorption, by 0.7 eV on average, and was usually too wide."}, "notes": ["Whether the gap is direct is judged in the zone of the magnetic cell, which is twice as large as the crystal's primitive cell and folds its bands.", "HSE06 can hold up moments and open a false gap in a compound that is really a metal, as many with one d electron or a mixed valence are.", "That is with the moments along c, and is only an estimate, since a magnet's band edges may be other states in the two methods.", "The remaining notes are on the crystal's structure and ground state.", "r²SCAN+U+rVV10 can choose the wrong magnetic order, or give one to a crystal that really has none."], "caution": "The crystal's structure or ground state is in some doubt; see the notes after the results.", "structure": {"cell": {"a": 13.467, "b": 7.422, "c": 8.468, "beta": 107.8}, "sites": [["Rb", "2a", 0, 0, 0], ["Hg", "2d", 0, 0.5, 0.5], ["V", "4i", 0.2109, 0, 0.6921], ["Br", "4i", 0.1614, 0, 0.3995], ["Br", "4i", 0.3957, 0, 0.8013], ["Br", "8j", 0.138, 0.2548, 0.787]], "relaxed_in": "r²SCAN+U+rVV10 (U = 1 eV on V)", "starting_structure": "a calculated one from the Alexandria database"}, "values": {"band_gap_eV": 0.61, "gap_type": "indirect", "least_direct_gap_eV": 0.98, "band_gap_with_spin_orbit_eV": 0.61, "sizes_of_the_largest_moments_within_atomic_spheres_μB": {"V": 1.72, "Hg": 0.41}}, "ground_state": {"method": "r²SCAN+U+rVV10", "program": "dft", "energy_above_hull_meV_per_atom": 174, "band_gap_eV": 0.07, "band_gap_with_spin_orbit_eV": 0.06, "magnetic_order": "antiferromagnetic", "kind_of_order_is_decided_in_this_method": false}, "notes_on_the_results": {"notes": ["Spin–orbit coupling doesn't change the gap in r²SCAN+U+rVV10 on this structure, and so is taken not to change HSE06's.", "The coupling changes the ground state's gap by at most a third, and on average narrows its direct gaps by under a third of the least one, so the bands are taken not to be inverted by it.", "The remaining notes are on the crystal's structure and ground state.", "The crystal's relaxation began in space group R-3 with 12 atoms in the primitive cell, and didn't keep that symmetry.", "The magnetic order is undecided, since the lowest states are too close to rank with confidence."]}, "run_times": {"this_property": ["HSE06 single point with band energies, 3 runs (24 atoms, 12 k-points, bands at 7 k-points, spin-polarised): 92 s to 1.7 min each on 32 vCPUs (Intel Xeon), summing to 4.8 min.", "PBEsol+U single point, 2 runs (24 atoms, 4 k-points, spin-polarised): 15 to 18 s each on 4 vCPUs (Intel Xeon).", "PBEsol+U search for the lowest filling of the orbitals (24 atoms, 4 k-points, spin-polarised, light settings): 86 s on 4 vCPUs (Intel Xeon).", "Together these used 2.7 vCPU-hours."]}}